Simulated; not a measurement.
{"formula": "Mg12InGa6", "space_group": "R-3", "property": "orbital make-up of the electronic states", "method": {"name": "r²SCAN, with Löwdin's projections of the states", "program": "our DFT code", "known_error": "In our tests on 61 crystals, our DFT code and VASP agreed within 0.05 eV on a centre and 1 point on a share nine times in ten, but another choice of orbitals often changes a share by 10 to 60% of itself, and typically moves a centre by 0.1 eV, or by 0.3 for an early metal's d and 0.7 for a metal's p."}, "notes": ["Our DFT code projects the states on free atoms' orbitals, made orthogonal by Löwdin's method, and our own script averages over energy, so counts and shares are approximate.", "A shell's centre is the mean energy of the middle 80% of its filled states, over all its element's atoms, and its marks are the means around their 10% and 90% points. Its count includes its share of the bonds, so a formally empty shell has one too.", "Energies are from the Fermi level, and states are counted down to −17 eV. A shell may have gaps between its marks, so its centre is a mean and needn't be a level. Weight in a distant band can pull a mark far out, and the centre too.", "Densities of states are of both spins, and are converged to about 5%, except beside narrow peaks and in dips. Those at the Fermi level are averaged over about 0.1 eV, so beside a steep edge they take in its tail.", "These states are calculated without spin–orbit coupling, which would split In 5p."], "caution": "Some of these results are doubtful; see the notes after them.", "values": {"filled_shells": {"In 5s": {"electrons_per_atom": 1.6, "centre_eV": -5.88, "lower_mark_eV": -7.7, "upper_mark_eV": -2.2}, "In 5p": {"electrons_per_atom": 3.6, "centre_eV": -2.59, "lower_mark_eV": -5.2, "upper_mark_eV": -0.6}, "Ga 4s": {"electrons_per_atom": 1.6, "centre_eV": -5.89, "lower_mark_eV": -8.7, "upper_mark_eV": -1.6}, "Ga 4p": {"electrons_per_atom": 3.0, "centre_eV": -2.88, "lower_mark_eV": -6.6, "upper_mark_eV": -0.6}}, "states_at_the_fermi_level_per_eV_per_atom": 0.35, "mean_states_per_eV_per_atom_in_ranges_from_the_fermi_level": {"−1.5 to 0 eV": 0.36, "−0.3 to 0 eV": 0.34, "0 to 0.3 eV": 0.35, "0 to 1.5 eV": 0.38}, "shares_at_the_fermi_level_percent": {"Ga 4p": 43, "Ga 4s": 9, "In 5p": 7, "In 5s": 1, "the rest": 40}, "states_at_the_fermi_level_per_eV_per_atom_of_its_element": {"In 5s": 0.066, "In 5p": 0.44, "Ga 4s": 0.11, "Ga 4p": 0.48}}, "structure": {"cell": {"a": 13.203, "c": 7.549}, "sites": [["Mg", "18f", 0.0047, 0.1386, 0.6623], ["Mg", "18f", 0.0639, 0.5652, 0.6702], ["In", "3a", 0, 0, 0], ["Ga", "18f", 0.0252, 0.2745, 0.3353]], "relaxed_in": "r²SCAN", "starting_structure": "a calculated one from the Alexandria database"}, "ground_state": {"method": "r²SCAN", "program": "our DFT code", "energy_above_hull_meV_per_atom": 75, "magnetic_order": "none"}, "notes_on_the_results": {"notes": ["Within 1.5 eV of the Fermi level the density of states, per eV and atom and averaged over about 0.1 eV, is highest (0.43) at +1.25 eV. Within 1.5 eV of the Fermi level it is lowest (0.33) at −0.15 eV.", "The rest of the states lies in shells that aren't named, such as most elements' outer s, or in no orbital, as between the atoms. At the Fermi level it is so large that the named shells are a poor description. Most metals' empty p shells aren't projected on, so their neighbours' counts and shares take in part of that weight."]}, "run_times": {"this_property": ["Our DFT code, r²SCAN single point with density of states (19 atoms, 6×6×6 k-mesh, 11×11×11 k-mesh for the density of states): 70 s on 16 vCPUs (Intel Xeon)."]}}